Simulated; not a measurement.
{"fragment": "Ni(NO)", "formula": "NiNO", "face": "NiAl(100)", "about": "Part of a network of reactions for the thermal atomic layer deposition of NiAl on itself. The slab was cut from the crystal at rev-vdW-DF2's lattice (a = 2.881 Å), and is 8.6 Å thick, with its lowest 57% of atoms held and Al outermost. In rev-vdW-DF2 its surface energy is 26% above that of the lowest face that was tried, (110), at chemical potentials midway between those of the film's equilibria with its two neighbouring solids. In rev-vdW-DF2's tests of this slab with Cl, CO and an adatom, a finer k-mesh than the energies' moved an energy of adsorption by up to 0.02 eV (1.4%), a wider cell (where the site was the same) by 0.007 eV (0.4%), and more held layers by 0.03 eV (1.9%), where the percentages are of those energies' mean size.", "method": "Plane-wave PAW DFT. rev-vdW-DF2 made the structures and vibrations, from starts that learned potentials proposed, and r²SCAN+rVV10, optB88-vdW and RPBE are single points on those structures. optB88-vdW is close kin to rev-vdW-DF2, so their agreement shows little, and RPBE has no dispersion, so it binds large fragments too weakly. A star marks what is adsorbed. Each fragment is alone in its cell on a clean face, where a film that grows is crowded and rough. Energies are electronic, with no zero-point energy unless they say so. The slab is Al48Ni36, with its lowest 48 atoms held, in a cell of 1.00 nm² by 25 Å, with a dipole correction. Its k-mesh is 2×2 shifted for structures and 3×3 shifted for energies, which are extrapolated from a Gaussian smearing of 0.2 eV. Each energy had a search for lower electronic states. rev-vdW-DF2's also tested for a magnet, and the other methods have spin only where it found one. Free molecules and solids were relaxed in rev-vdW-DF2 too, in cells and meshes of their own, and each method has one cutoff for them and the slab. Atoms count as bonded within 1.22 times the sum of their covalent radii plus 0.1 Å, and hollows of different stacking aren't told apart. Wavenumbers are with the slab held still, so by the reduced mass the stretch of a bond to one of its atoms is too low, by up to about half where that atom is much the lighter.", "search": "The learned potential PET-MAD relaxed 112 starts, which were made by docking it at random sites. It then tried 64 changes to the lowest. Another learned potential relaxed 144 more starts. DFT relaxed 5 of the proposed structures.", "known_errors": ["Against 9 binding energies of H, O and small molecules on Ru, Rh and Ir, derived from measurements, the mean absolute error was 0.33 eV (29% of the mean size) in rev-vdW-DF2, 0.49 (43%) in r²SCAN+rVV10, 0.33 (29%) in optB88-vdW and 0.29 (25%) in RPBE. In rev-vdW-DF2, all of them were too strong. RPBE's error is mostly that of NH₃ and two alkanes, which it binds too weakly or not at all. In rev-vdW-DF2, 7 differences between them of over 0.2 eV (0.61 on average) were 25% off, and 100% had the right sign. So rev-vdW-DF2 missed our pass mark (0.2 eV and 25%, with differences under 50% off and 85% right in sign). Trends between faces are barely tested. No measured case had a halogen, a precursor or a large ligand, or was on Mo or a compound.", "In all 26 whole reactions that were checked against tabulated enthalpies (of metal halides, carbonyls and RuO₄), all four methods put the way from the gaseous precursor to the film too far uphill, by a mean 1.6 to 1.9 eV a molecule (47% to 57% of the mean size). Their spread doesn't show this error, and how it's shared among the steps is unknown.", "A random 75 early fragments were searched again, about three times as hard and from another seed. In rev-vdW-DF2 that found a state over 0.1 eV lower (3% of a mean formation energy) in 6 of them, by at most 0.8 eV. The larger ones among them had had about 50 to 65 starts on PET-MAD, where later ones have 112."], "first_starts_that_became_something_else_on_PET-MAD": {"NiN* + O*": 53, "Ni* + NO*": 3}, "formation_energy_eV": {"reaction": "Ni(solid) + NH3(g) + H2O(g) → Ni(NO)* + 2.5 H2(g)", "rev-vdW-DF2": 1.31, "r²SCAN+rVV10": 1.7, "optB88-vdW": 1.19, "RPBE": 1.43, "range": "0.51 eV, 36% of their mean size (0.51 eV without RPBE)", "signs": "agree"}, "in_rev-vdW-DF2": {"bonded": "Ni to 4 Al and 1 Ni", "bonds_to_the_slab_Å": {"Ni1–Al(s)": [2.36, 2.36, 2.36, 2.36], "Ni1–Ni(s)": [2.66]}, "own_bonds_Å": {"Ni1–N2": 1.66, "N2–O3": 1.17}, "bader_charge_e": -1.9, "bader_charges_e": {"Ni1": -1.56, "N2": 0.03, "O3": -0.38}, "work_function_eV": {"clean": 4.22, "with_it": 4.66}, "d_band_centre_of_the_bonded_atoms_when_clean_eV": -1.98, "largest_move_of_a_slab_atom_Å": 0.11, "wavenumbers_cm-1": "31 33 156 197 198 334 336 591 1777", "poses_and_their_eV_above_it_on_the_structures_mesh": [["Ni to 4 Al and 1 Ni", 0.0], ["Ni to 4 Al and 1 Ni; N to 1 Al; O to 1 Al", 0.2]], "structure_Å": "Ni1 0.00 0.00 1.26; N2 0.00 0.00 2.92; O3 0.00 0.00 4.09; Ni(s) 0.00 0.00 -1.40; Al(s) -0.40 2.00 0.07; Al(s) -2.00 -0.40 0.07; Al(s) 0.40 -2.00 0.07; Al(s) 2.00 0.40 0.07"}, "doubts": ["Some of these results are doubtful; see the notes after them."], "notes_on_the_results": {"doubts": ["In DFT 2 of its 5 starts didn't stay whole, and the lowest of those became NiN* + O*, so this minimum may be a high and short-lived one, whose energy is no guide to how strongly the face binds it."]}, "run_times": ["a search for a fragment's poses with the learned potential PET-MAD (87 atoms): 637 s on 16 vCPUs (Intel Xeon).", "relaxations with a learned potential, and not DFT (87 atoms): 19 s on one shared H100.", "rev-vdW-DF2 relaxation of a slab, 6 runs (84 to 87 atoms): 53 to 377 s each on 16 vCPUs (AMD EPYC, Intel Xeon).", "rev-vdW-DF2 single point on a slab, with a search for lower electronic states, 3 runs (84 to 87 atoms): 25 to 516 s each on 16 vCPUs (AMD EPYC, Intel Xeon).", "r²SCAN+rVV10 single point on a slab, with a search for lower electronic states, 2 runs (84 to 87 atoms): 198 to 214 s each on 16 vCPUs (AMD EPYC, Intel Xeon).", "optB88-vdW single point on a slab, with a search for lower electronic states, 2 runs (84 to 87 atoms): 37 to 53 s each on 16 vCPUs (AMD EPYC).", "RPBE single point on a slab, with a search for lower electronic states, 2 runs (84 to 87 atoms): 58 to 74 s each on 16 vCPUs (Intel Xeon).", "rev-vdW-DF2 force constants of an adsorbate by finite differences in the DFT code (87 atoms): 597 s on 16 vCPUs (Intel Xeon)."]}